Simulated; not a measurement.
{"formula": "CaCr2O(PO4)2", "space_group": "Pnma", "property": "relaxed structure and formation energy", "method": {"name": "r²SCAN+U (U = 1 eV on Cr)", "program": "dft", "known_error": "On oxides and halides with a U in our tests, it missed measured formation enthalpies by 0.03 eV per atom and volumes by 1% on average. Its competing phases and elements may have used any of our builds. Put on one zero, their energies agreed within 0.13 meV per atom in nine of ten, but about one magnetic run in fifty ended in another state."}, "notes": ["A learned potential took the relaxation's first steps, and DFT finished it. No distortion of lower symmetry was looked for, except any that an order of spins or orbitals brings, so the crystal may be unstable against one.", "The hull is built from a list of measured and predicted phases of these elements, in the same method. Most of those were relaxed by a learned potential and then loosely by DFT, which in a few left the potential's cell as it was.", "The energies of the metals with a U, and of O₂, F₂ and Cl₂, each have a shift that is fitted to measured formation enthalpies.", "A label such as Cr1 counts that element's sites, in the structure's order.", "The formation energy is relative to fcc Ca, Cr's fitted energy, black P (measured enthalpies usually start from red P or else from white P, which lies higher) and O₂'s fitted energy.", "Our list of phases has no other structure of this formula, so none was compared.", "The relaxed crystal is itself among the listed phases, one from the Materials Project.", "In our tests on oxides, the gap in r²SCAN with a U missed measured ones by 0.5 eV on average, and was about as often too wide as too narrow.", "r²SCAN+U can choose the wrong magnetic order, or give one to a crystal that really has none."], "caution": "Some of these results are doubtful; see the notes after them.", "values": {"formation_energy_eV_per_atom": -2.711, "energy_above_hull_meV_per_atom": 0, "band_gap_eV": 2.21, "gap_is_direct": true, "least_direct_gap_eV": 2.21, "density_g_per_cm3": 3.57, "volume_Å3_per_atom": 11.64, "magnetic_order": "ferromagnetic", "kind_of_order_is_decided_in_this_method": false, "net_moment_μB_per_formula_unit": 6.0, "dimensions_of_bonding": 3, "is_polar": false, "nearest_neighbours_Å": {"P–O": 1.49, "Cr–O": 1.89, "Ca–O": 2.31}, "neighbours": {"Ca": "7 O (6 at 2.31 to 2.49 and 1 at 2.83 Å) [5 more O at 3.38 to 3.46 Å]", "Cr1 and Cr2": "6 O at 1.89 to 2.15 Å [CrO₆ octahedron, uneven bonds, angles 70 to 108°]", "P1 and P2": "4 O at 1.49 to 1.57 Å", "O1": "1 P at 1.49 Å and 1 Cr at 1.93 Å (P–O–Cr 165°)", "O2": "3 Cr (1 at 1.89 and 2 at 2.00 Å) and 1 Ca at 2.83 Å", "O3, O4, O6 and O7": "1 P at 1.53 to 1.55 Å, 1 Cr at 1.98 to 2.15 Å (P–O–Cr 91 to 137°) and 1 Ca at 2.31 to 2.49 Å", "O5": "1 P at 1.57 Å and 2 Cr at 2.03 Å"}, "shortest_distances_of_other_pairs_Å": {"Ca–P": 3.04, "Cr–Cr": 3.18, "Ca–Cr": 3.56}, "lowest_mixture_of_other_formulas": [{"formula": "CrPO4", "space_group": "Imma", "share_of_atoms": 0.524, "formation_energy_eV_per_atom": -2.47, "structure_is_from": "the Materials Project"}, {"formula": "Ca9Cr(PO4)7", "space_group": "R3c", "share_of_atoms": 0.357, "formation_energy_eV_per_atom": -3.154}, {"formula": "Cr2O3", "space_group": "R-3c", "share_of_atoms": 0.119, "formation_energy_eV_per_atom": -2.375, "structure_is_from": "the Materials Project"}], "energy_above_that_mixture_meV_per_atom": -8}, "structure": {"cell": {"a": 14.172, "b": 6.358, "c": 7.235}, "sites": [["Ca", "4c", 0.218, 0.25, 0.1098], ["Cr", "4a", 0, 0, 0], ["Cr", "4c", 0.1231, 0.25, 0.648], ["P", "4c", 0.3109, 0.25, 0.6103], ["P", "4c", 0.4324, 0.25, 0.135], ["O", "4c", 0.0058, 0.25, 0.5127], ["O", "4c", 0.0578, 0.25, 0.8763], ["O", "4c", 0.2375, 0.25, 0.4522], ["O", "4c", 0.2477, 0.25, 0.7845], ["O", "4c", 0.4813, 0.25, 0.3291], ["O", "8d", 0.1271, 0.5522, 0.1089], ["O", "8d", 0.1346, 0.5603, 0.6286]], "relaxed_in": "r²SCAN+U (U = 1 eV on Cr)", "before_relaxation": {"source": "a calculated one from the Materials Project", "space_group": "Pnma", "cell": {"a": 14.319, "b": 6.446, "c": 7.447}, "sites": [["Ca", "4c", 0.2204, 0.25, 0.1077], ["Cr", "4a", 0, 0, 0], ["Cr", "4c", 0.1217, 0.25, 0.649], ["P", "4c", 0.3089, 0.25, 0.6088], ["P", "4c", 0.4345, 0.25, 0.1397], ["O", "4c", 0.0081, 0.25, 0.5031], ["O", "4c", 0.0561, 0.25, 0.8757], ["O", "4c", 0.2338, 0.25, 0.4569], ["O", "4c", 0.2479, 0.25, 0.7825], ["O", "4c", 0.4829, 0.25, 0.3303], ["O", "8d", 0.1296, 0.5522, 0.104], ["O", "8d", 0.1329, 0.562, 0.6328]]}}, "notes_on_the_results": {"notes": ["Through its 7 O, Ca shares edges with 3 Cr and 1 P, and corners with 3 Cr and 4 P. Through its 6 O, Cr1 shares edges with 2 Ca and 2 Cr, and corners with 2 Cr (Cr–O–Cr 126°) and 4 P. Through its 6 O, Cr2 shares edges with 1 Ca and 1 P, and corners with 3 Ca, 2 Cr (Cr–O–Cr 126°) and 3 P. Through its 4 O, P1 shares an edge with 1 Cr, and corners with 4 Ca and 2 Cr. Through its 4 O, P2 shares an edge with 1 Ca, and corners with 5 Cr.", "The magnetic order is undecided, since the lowest states are too close to rank with confidence.", "Occupations of the d shells' natural orbitals, out of 1 for each spin, with U = 1 eV on Cr: Cr1, majority 0.98 × 3, 0.34, 0.26 and minority 0.24, 0.20, 0.10, 0.07, 0.06; Cr2, majority 0.98 × 2, 0.97, 0.31, 0.26 and minority 0.23, 0.21, 0.09 × 2, 0.08.", "The band gap is direct, at Γ. Both edges of the gap belong to the majority spin. The valence bands are as high at the zone-boundary point k = (0.5, 0, 0.5), to within 0.01 eV. Here k is in the reciprocal axes of the conventional cell."]}, "run_times": {"relaxation_and_ground_state": ["The learned potential PET-OMat, first guess at the structure, which DFT may not use (56 atoms): 19 s on 4 vCPUs (AMD EPYC).", "r²SCAN+U single point, 3 runs (56 atoms): from 28 s (18 k-points, light settings) to 90 s (64 k-points, spin-polarised) on 4 vCPUs (AMD EPYC), summing to 3.1 min.", "r²SCAN+U single point, 37 runs (spin-polarised): from 15 s (56 atoms, 18 k-points, light settings) to 1.8 min (112 atoms, 32 k-points) on 16 vCPUs (AMD EPYC), summing to 18 min.", "r²SCAN+U relaxation (56 atoms, 18 k-points, spin-polarised, 6 steps): 33 s on 16 vCPUs (AMD EPYC).", "r²SCAN+U single point with band energies (56 atoms, 64 k-points, bands at 36 k-points, spin-polarised): 69 s on 16 vCPUs (AMD EPYC).", "r²SCAN+U single point with band energies (56 atoms, 64 k-points, bands at 15 k-points, spin-polarised): 3.3 min on 4 vCPUs (AMD EPYC).", "Together these used 5.7 vCPU-hours."]}}